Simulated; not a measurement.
{"material": "amorphous ZrO₂", "defect": "C in place of O", "method": "These results are calculated by density functional theory, in the hybrid HSE06 unless a key names another functional. The film is modelled by 6 periodic cells, with no surface, which were chosen from 12 for a low energy and a wide gap. First the learned potential PET-MAD-S 1.6 quenched them from the melt at about 70 K/ps, with springs to keep hot anions from pairing. r²SCAN then aged each by keeping whichever of over 100 local disturbances lowered it, and r²SCAN+rVV10 relaxed it to zero stress. Plain r²SCAN then relaxed its atoms once more. Each site is a random O atom of a cell. The film only relaxes about the defect, and isn't melted or annealed with it, so an impurity that was there during growth may be bonded otherwise. Our plane-wave PAW DFT code relaxed each charge at fixed volume and spin, first in r²SCAN (500 eV) from distorted starts and from the neighbouring charges' structures, and then in HSE06 (450 eV) from the best of those, at Γ. Spin–orbit coupling and zero-point motion are left out. Charged cells have Kumagai and Oba's correction, and vertical levels that of Gake et al., both in our own code, with the film's dielectric constants from perturbation theory in r²SCAN, at Γ in one to three of its cells.", "known_error": "In our tests, mostly on vacancies, H and main-group guests in oxides and nitrides, a site's thermodynamic level in HSE06 moved by 0.05 eV in VASP at the same structures (root mean square), by 0.2 in a cell four times as large, and by 0.2 with 60% more starts, which moved a mean of six sites by 0.1. Most hardly moved, and a few by 1 eV or more. Those starts moved HSE06's vertical levels by 0.4 eV, and formation energies in both HSE06 and r²SCAN by 0.2, apart from two sites in Si₃N₄. Where we compared them, HSE06's gaps of such cells lay from about 1.5 eV under measured ones (SiO₂ and AlN) to about 1 over (Nb₂O₅), so whether a level near an edge is in a real film's gap isn't settled.", "check_against_measurements": "In HSE06, eleven vertical levels in amorphous oxides were 0.9 eV from measured absorption, photoemission and detrapping energies (root mean square), which misses our bar of 0.6, though an absorption also has the attraction that these leave out. The error in a change was 1.2 eV, against 2.1 for predicting none. HSE06's thermodynamic levels in two silicate glasses failed against redox potentials in melts: under 80% of pairs were in order, and changes were worse than predicting none. A melt compensates each charge and these cells don't, and the errors follow the defect's charge, by about 1 eV for each unit.", "definitions": "A level is the Fermi level at which two relaxed charges are equal in energy, whatever barrier lies between them. A vertical level keeps the atoms of its first charge, and has no attraction between electron and hole. Each method's edges are its own highest filled and lowest empty levels of the same cell with nothing added. They can be tail states, and they and the film's own traps can lie on the miscoordinated atoms that a fast quench leaves. U is the level at which a charge gains an electron less that at which it loses one. It is given only at sites where every carrier is on or beside the defect, so its mean needn't be the difference of the mean levels. A carrier counts as spread if under about half of it lies in a sphere of 15 atoms' volume. So small a cell can't hold a shallow, hydrogen-like state. A state with no unpaired electron is spin-restricted. Each method has its own state of each charge, which is the lowest that it found, except that one with a spread carrier has to be 0.7 eV lower to count, and one with a carrier trapped elsewhere 0.5 eV. Charges that weren't tried can be lower, as the film itself can trap further carriers. A bond is any contact within 0.45 Å of the covalent radii's sum that no third atom bridges at over 80°. Formation energies have the Fermi level at the method's own valence edge, and exchange atoms with graphite and O₂ molecules. They leave out what the glass itself gained, where undoing the defect shows a gain. An atom's spin or share is that in its Voronoi cell.", "charges_tried": ["+2", "+1", "0", "−1", "−2"], "site": "3 of 6", "place_angstrom": [6.38, 7.21, 7.99], "bonds_of_the_O_that_was_there_in_r2scan": "Zr at 2.04, Zr at 2.10, Zr at 2.68 Å", "the_host_cells_atoms_by_number_of_bonds_in_r2scan": {"O": {"2": 2, "3": 44, "4": 26}, "Zr": {"5": 1, "6": 14, "7": 17, "8": 4}}, "structure_before_relaxing_made_from_the_r2scan_host": {"lattice_angstrom": [[10.934, -0.122, 0.162], [-0.114, 11.28, 0.072], [0.161, 0.07, 10.862]], "positions_angstrom": {"O1": [3.13, 9.31, 3.2], "O2": [2.6, 5.38, 9.8], "O3": [5.47, 4.79, 5.38], "O4": [10.8, 6.61, 10.31], "O5": [4.55, 7.03, 3.26], "O6": [2.62, 10.76, 8.12], "O7": [4.6, 0.75, 9.43], "O8": [3.43, 4.46, 2.07], "O9": [10.29, 1.44, 11.53], "O10": [7.09, 6.42, 3.68], "O11": [6.81, 1.28, 4.74], "O12": [9.45, -0.11, 6.65], "O13": [0.7, 9.49, 3.93], "O14": [7.52, 9.7, 7.96], "O15": [8.4, 7.69, 9.93], "O16": [2.09, 2.19, 8.44], "O17": [2.09, 0.56, 2.9], "O18": [9.95, 2.79, 7.47], "O19": [8.09, 10.7, 4.19], "O20": [4.83, 9.09, 8.9], "O21": [7.8, 10.85, 10.19], "O22": [1.36, 7.56, 6.01], "O23": [4.35, 2.72, 0.36], "O24": [3.5, 4.63, 7.32], "O25": [9.49, 7.07, 3.08], "O26": [10.01, 9.75, 10.71], "O27": [7.24, 2.45, 10.12], "O28": [2.85, 8.97, 0.73], "O29": [9.56, 6.37, 6.43], "O30": [8.59, 5.69, 1.14], "O31": [11.3, 3.45, 9.98], "O32": [6.01, 9.33, 2.89], "O33": [0.92, 5.54, 1.14], "O34": [10.4, 11.09, 2.65], "O35": [4.42, 11.37, 4.52], "O36": [10.81, 5.21, 4.39], "O37": [1.76, 3.09, 3.58], "O38": [4.76, 0.81, 1.92], "O39": [8.69, 3.93, 5.16], "O40": [4.44, 7.04, 6.27], "O41": [0.84, 10.7, 6.16], "O42": [-0.87, 3.77, 2.12], "O43": [10.79, 1.36, 4.8], "O44": [3.03, 5.32, 4.55], "O45": [4.48, 3.01, 3.83], "O46": [6.97, 3.86, 3.37], "O47": [7.43, 1.69, 7.17], "O48": [7.08, 4.29, 7.31], "O49": [3.61, 6.7, 0.73], "O50": [1.58, 7.08, 3.39], "O51": [0.49, 8.33, 1.2], "O52": [8.52, -2.15, 1.88], "O53": [2.6, 1.38, 5.91], "O54": [9.32, 8.7, 5.12], "O55": [7.27, 0.68, 1.59], "O56": [3.28, 9.25, 5.98], "O57": [-0.09, 0.63, 8.6], "O58": [2.0, -0.06, 10.96], "O59": [5.85, 5.12, 1.22], "O60": [8.75, 4.98, 9.45], "O61": [4.89, 2.57, 6.55], "O62": [2.16, 8.43, 9.18], "O63": [5.61, 5.13, 9.49], "O64": [1.75, 2.48, 11.95], "O65": [5.15, 10.12, 0.27], "O66": [11.18, 5.35, 8.0], "O67": [6.61, 9.12, 5.47], "O68": [5.36, 10.92, 7.0], "O69": [6.27, 7.72, 11.27], "O70": [10.48, 8.63, 8.12], "O71": [1.26, 3.57, 6.27], "Zr72": [6.75, 3.14, 5.47], "Zr73": [9.7, 6.71, 8.46], "Zr74": [10.09, 10.6, 4.74], "Zr75": [8.11, 3.04, 8.47], "Zr76": [9.52, 7.8, 0.93], "Zr77": [0.22, 1.96, 2.57], "Zr78": [1.01, 1.56, 10.16], "Zr79": [1.61, 5.07, 3.0], "Zr80": [6.15, 0.06, 3.25], "Zr81": [8.96, -0.27, 1.03], "Zr82": [0.53, 1.47, 6.7], "Zr83": [10.26, 4.59, 0.39], "Zr84": [1.49, 9.95, 1.99], "Zr85": [1.77, 4.26, 8.33], "Zr86": [3.31, 3.48, 5.48], "Zr87": [4.24, 4.82, 10.97], "Zr88": [5.41, 5.53, 7.36], "Zr89": [6.99, 5.89, -0.26], "Zr90": [7.69, 8.39, 3.82], "Zr91": [8.64, 5.02, 3.35], "Zr92": [4.13, 0.97, 7.46], "Zr93": [3.44, 10.21, 9.93], "Zr94": [5.26, 5.06, 3.3], "Zr95": [5.36, 8.72, 6.94], "Zr96": [4.59, 8.38, 1.72], "Zr97": [3.38, 2.28, 2.22], "Zr98": [1.96, 7.23, 10.82], "Zr99": [10.34, 4.45, 6.24], "Zr100": [7.32, 11.15, 6.26], "Zr101": [2.62, 10.86, 4.73], "Zr102": [10.79, 7.36, 4.73], "Zr103": [9.37, 10.25, 8.75], "Zr104": [3.12, 7.51, 4.69], "Zr105": [1.57, 9.12, 7.35], "Zr106": [6.62, 9.15, 9.83], "Zr107": [5.93, 1.19, 10.98], "C108": [6.38, 7.21, 7.99]}}, "gap_in_hse06_ev": 5.15, "gap_in_r2scan_ev": 3.99, "levels": [{"charges": "+2/+1", "above_valence_edge_in_hse06_ev": 3.24, "below_conduction_edge_in_hse06_ev": 1.91, "above_valence_edge_in_r2scan_ev": 2.38}, {"charges": "+1/0", "above_valence_edge_in_hse06_ev": 3.47, "below_conduction_edge_in_hse06_ev": 1.68, "above_valence_edge_in_r2scan_ev": 2.54}, {"charges": "0/−1", "above_valence_edge_in_hse06_ev": 3.52, "below_conduction_edge_in_hse06_ev": 1.62, "above_valence_edge_in_r2scan_ev": 2.56, "notes_on_hse06": ["Here neither charge is the lowest anywhere in the gap."]}, {"charges": "−1/−2", "above_valence_edge_in_hse06_ev": 3.28, "below_conduction_edge_in_hse06_ev": 1.86, "above_valence_edge_in_r2scan_ev": 2.51}, {"charges": "0/−2", "above_valence_edge_in_hse06_ev": 3.4, "below_conduction_edge_in_hse06_ev": 1.74, "above_valence_edge_in_r2scan_ev": 2.54}, {"charges": "+1/−2", "above_valence_edge_in_hse06_ev": 3.43, "below_conduction_edge_in_hse06_ev": 1.72, "above_valence_edge_in_r2scan_ev": 2.54}], "vertical_levels": [{"from_charge": "+2", "to_charge": "+1", "above_valence_edge_in_hse06_ev": 4.35, "below_conduction_edge_in_hse06_ev": 0.79}, {"from_charge": "+1", "to_charge": "+2", "above_valence_edge_in_hse06_ev": 1.99, "below_conduction_edge_in_hse06_ev": 3.15}, {"from_charge": "+1", "to_charge": "0", "above_valence_edge_in_hse06_ev": 4.38, "below_conduction_edge_in_hse06_ev": 0.77}, {"from_charge": "0", "to_charge": "+1", "above_valence_edge_in_hse06_ev": 2.03, "below_conduction_edge_in_hse06_ev": 3.12}, {"from_charge": "−1", "to_charge": "0", "above_valence_edge_in_hse06_ev": 1.69, "below_conduction_edge_in_hse06_ev": 3.46}, {"from_charge": "−1", "to_charge": "−2", "above_valence_edge_in_hse06_ev": 4.28, "below_conduction_edge_in_hse06_ev": 0.87}, {"from_charge": "−2", "to_charge": "−1", "above_valence_edge_in_hse06_ev": 2.15, "below_conduction_edge_in_hse06_ev": 2.99}], "u_by_charge_in_hse06_ev": {"+1": 0.23, "0": 0.05, "−1": -0.24}, "states_in_hse06": [{"charge": "+2", "unpaired_electrons": 0, "carriers": "on or beside the defect", "lowest_of_the_charges_tried_at_fermi_levels": "below 3.24 eV", "formation_energy_in_r2scan_ev": 2.58, "correction_included_in_hse06_ev": 0.28, "bonds_of_the_added_C": "O at 1.25, Zr at 2.40, Zr at 2.49, Zr at 2.50, Zr at 2.79 Å", "new_bonds_between_anions": ["O14–C108 at 1.25 Å"], "other_minima": [{"uncorrected_energy_over_this_in_hse06_ev": 0.16, "unpaired_electrons": 2}, {"uncorrected_energy_over_this_in_hse06_ev": 0.7, "unpaired_electrons": 0}], "unpaired_electrons_tried_in_either_method": [0, 2], "starts": {"HSE06": 3, "r²SCAN": 20}, "largest_force_ev_per_angstrom": 0.024, "relaxed_positions_of_atoms_that_moved_over_0.15_angstrom": {"O14": [7.62, 6.71, 7.85], "O15": [8.53, 7.64, 10.2], "O21": [7.48, 9.84, 8.05], "O26": [8.58, 10.4, 10.32], "O27": [7.25, 2.18, 9.97], "O29": [9.76, 6.39, 6.42], "O33": [0.81, 5.63, 1.22], "O48": [6.93, 4.18, 7.39], "O51": [0.41, 8.54, 1.0], "O60": [8.78, 4.86, 9.58], "O63": [5.6, 5.43, 9.46], "O65": [5.28, 10.25, 0.18], "Zr76": [9.55, 7.53, 1.16], "Zr81": [8.89, -0.2, 1.24], "Zr95": [5.19, 8.88, 6.95], "Zr103": [9.43, 10.28, 8.45], "Zr106": [6.79, 9.12, 9.94], "Zr107": [5.78, 1.26, 10.95], "C108": [6.65, 7.37, 8.29]}}, {"charge": "+1", "unpaired_electrons": 1, "carriers": "on or beside the defect", "lowest_of_the_charges_tried_at_fermi_levels": "above 3.24 eV and below 3.43 eV", "formation_energy_in_r2scan_ev": 4.96, "correction_included_in_hse06_ev": 0.07, "bonds_of_the_added_C": "O at 1.33, Zr at 2.33, Zr at 2.38, Zr at 2.41, Zr at 2.61 Å", "new_bonds_between_anions": ["O14–C108 at 1.33 Å"], "atoms_with_most_spin": [{"atom": "C108", "spin": 0.51}, {"atom": "O14", "spin": 0.18, "from_the_added_atom_angstrom": 1.3, "bonds": "C at 1.33, Zr at 2.13 Å"}], "other_minima": [{"uncorrected_energy_over_this_in_hse06_ev": 0.35, "unpaired_electrons": 1}], "unpaired_electrons_tried_in_either_method": [1, 3], "starts": {"HSE06": 2, "r²SCAN": 18}, "largest_force_ev_per_angstrom": 0.009, "relaxed_positions_of_atoms_that_moved_over_0.15_angstrom": {"O14": [7.63, 6.67, 7.93], "O15": [8.52, 7.66, 10.16], "O21": [7.49, 9.95, 8.06], "O26": [8.62, 10.37, 10.33], "O27": [7.26, 2.1, 9.95], "O29": [9.76, 6.38, 6.38], "O33": [0.8, 5.62, 1.21], "O48": [6.99, 4.16, 7.37], "O51": [0.39, 8.53, 1.0], "O60": [8.8, 4.8, 9.6], "O65": [5.26, 10.25, 0.18], "Zr76": [9.52, 7.53, 1.13], "Zr81": [8.9, -0.21, 1.23], "Zr103": [9.44, 10.28, 8.45], "Zr106": [6.77, 9.09, 9.9], "Zr107": [5.78, 1.24, 10.96], "C108": [6.56, 7.35, 8.37]}}, {"charge": "0", "unpaired_electrons": 0, "carriers": "on or beside the defect", "formation_energy_in_r2scan_ev": 7.5, "bonds_of_the_added_C": "O at 1.46, Zr at 2.40, Zr at 2.49, Zr at 2.76 Å", "new_bonds_between_anions": ["O14–C108 at 1.46 Å"], "other_minima": [{"uncorrected_energy_over_this_in_hse06_ev": 0.82, "unpaired_electrons": 2}], "unpaired_electrons_tried_in_either_method": [0, 2], "starts": {"HSE06": 2, "r²SCAN": 24}, "largest_force_ev_per_angstrom": 0.05, "relaxed_positions_of_atoms_that_moved_over_0.15_angstrom": {"O9": [10.22, 1.41, 11.39], "O11": [6.85, 1.36, 4.57], "O12": [9.2, -0.43, 6.7], "O14": [7.38, 8.58, 8.03], "O15": [8.51, 7.72, 10.16], "O21": [7.86, 10.67, 9.92], "O27": [7.15, 2.29, 9.94], "O35": [4.53, 11.28, 4.64], "O47": [7.54, 1.76, 6.98], "O55": [7.2, 0.56, 1.42], "O68": [5.58, 10.88, 7.17], "O69": [6.27, 7.72, 11.45], "Zr89": [6.99, 5.98, -0.38], "Zr100": [7.25, 11.25, 6.06], "Zr106": [6.58, 9.01, 9.95], "C108": [6.88, 7.23, 8.31]}}, {"charge": "−1", "unpaired_electrons": 1, "carriers": "on or beside the defect", "formation_energy_in_r2scan_ev": 10.07, "correction_included_in_hse06_ev": 0.07, "bonds_of_the_added_C": "Zr at 2.27, Zr at 2.32, Zr at 2.39, Zr at 2.40 Å", "atoms_with_most_spin": [{"atom": "C108", "spin": 0.74}], "unpaired_electrons_tried_in_either_method": [1], "starts": {"HSE06": 1, "r²SCAN": 16}, "largest_force_ev_per_angstrom": 0.039, "relaxed_positions_of_atoms_that_moved_over_0.15_angstrom": {"O63": [5.54, 4.98, 9.45], "Zr89": [6.93, 5.98, -0.45], "C108": [6.47, 7.2, 8.39]}}, {"charge": "−2", "unpaired_electrons": 0, "lowest_of_the_charges_tried_at_fermi_levels": "above 3.43 eV", "formation_energy_in_r2scan_ev": 12.58, "correction_included_in_hse06_ev": 0.26, "bonds_of_the_added_C": "Zr at 2.17, Zr at 2.26, Zr at 2.37, Zr at 2.62, Zr at 2.67 Å", "unpaired_electrons_tried_in_either_method": [0], "starts": {"HSE06": 1, "r²SCAN": 8}, "largest_force_ev_per_angstrom": 0.025, "relaxed_positions_of_atoms_that_moved_over_0.15_angstrom": {"O15": [8.49, 7.82, 10.1], "O40": [4.56, 7.05, 6.41], "O56": [3.13, 9.23, 5.89], "O63": [5.53, 4.94, 9.5], "Zr73": [9.46, 6.74, 8.41], "Zr89": [6.92, 5.96, -0.42], "Zr92": [4.22, 0.85, 7.35], "Zr95": [5.76, 8.51, 7.12], "C108": [6.82, 7.04, 8.31]}}]}